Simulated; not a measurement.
{"formula": "Sr2VWO6", "space_group": "Fm-3m", "property": "magnetic ground state among collinear orders", "method": {"name": "r²SCAN+U (U = 1 eV on V and 3 eV on W)", "program": "dft", "known_error": "On oxides and halides with a U in our tests, it told rightly whether a magnet has a net moment or is an antiferromagnet in 158 of 184, missed measured ordered moments by 0.3 μB on average, and gave an order to 10 of 11 that really have none. Its competing phases and elements may have used any of our builds. Put on one zero, their energies agreed within 0.13 meV per atom in nine of ten, but about one magnetic run in fifty ended in another state."}, "notes": ["The moments are spins alone, and a site's is that within a sphere whose radius is about 0.4 of its atom's shortest bond.", "The values with spin–orbit coupling rest on a further run, with no atom moved and the spins started along c. All the others leave it out.", "In our tests on oxides, the gap in r²SCAN with a U missed measured ones by 0.5 eV on average, and was about as often too wide as too narrow."], "caution": "Some of these results are doubtful; see the notes after them.", "values": {"magnetic_order": "antiferromagnetic", "kind_of_order_is_decided_in_this_method": true, "net_moment_μB_per_formula_unit": 0.0, "site_moments_μB": {"V": [1.87, -1.87], "W": [0.07, -0.07]}, "with_spin_orbit": {"sizes_of_spin_moments_μB": {"V": 1.86}}, "without_it_on_the_same_k_points": {"sizes_of_spin_moments_μB": {"V": 1.87}}, "list_of_orders": [{"order": "the ground state's order (spins opposed in 2/3 of the V–V pairs at 5.61 Å)", "energy_meV_per_magnetic_atom": -97}, {"order": "spins opposed in half of the V–V pairs at 5.61 Å", "energy_meV_per_magnetic_atom": -63}, {"order": "parallel spins", "energy_meV_per_magnetic_atom": 0}, {"order": "no moments", "energy_meV_per_magnetic_atom": 1490}]}, "structure": {"cell": {"a": 7.925}, "sites": [["Sr", "8c", 0.25, 0.25, 0.25], ["V", "4a", 0, 0, 0], ["W", "4b", 0.5, 0.5, 0.5], ["O", "24e", 0.2569, 0, 0]], "relaxed_in": "r²SCAN+U (U = 1 eV on V and 3 eV on W)", "starting_structure": "a calculated one from the Materials Project"}, "ground_state": {"method": "r²SCAN+U", "program": "dft", "energy_above_hull_meV_per_atom": 0}, "notes_on_the_results": {"notes": ["By their coarse meshes of k-points, the list's energies can be several meV off.", "The lowest calculated mixture of competing phases rests on the fitted energy of W, with which that metal's compounds are usually off by 0.1 eV for each of its atoms, and seldom by over 0.3. Alloys and other metal-rich compounds of W are left out in r²SCAN+U, and one of them might lower the mixture.", "Spins are opposed in 2/3 of the V–V pairs at 5.60 Å and in none at 7.92 Å. The spins form alternating (100) layers, 4.0 Å apart.", "This is the lowest state found from four collinear starts. The list's distances and energies, per V, are from rougher runs with fewer k-points, on the structure relaxed from parallel spins. With the two compared states relaxed and with the full k-points, this state lies 99 meV per V below parallel spins. In the list, the state at +1490 is a metal.", "The electrons with a U may settle in several states, and this is the lowest that a search found in this cell."]}}